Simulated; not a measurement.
{"formula": "RbGa2I8", "space_group": "C2/m", "property": "electric field gradients and quadrupole couplings", "method": {"name": "r²SCAN+rVV10", "program": "our DFT code", "known_error": "In our tests on 74 crystals, none a known magnet or with a U, 83 quadrupole couplings lay typically 10% from the measured ones, but small ones can be far off, and in four salts with nearly degenerate d orbitals Fe's Mössbauer splittings were mostly 1.6 to 3 times too large."}, "notes": ["The gradients are for atoms at rest. Vzz is the tensor's principal value of largest size. A coupling is the size of eQVzz/h, for the isotope's tabulated quadrupole moment Q (Stone, IAEA, INDC(NDS)-0833, 2021). A site's number counts its element's sites in the structure's order.", "Spin–orbit coupling is left out, which can move the gradients at and beside I. In our tests it moved some heavy elements' by next to nothing, and Bi's in Bi₂Se₃ by over half.", "The gradients are those of the magnetic state, whose order, uneven filling of the orbitals or slight distortion can give a site a gradient or an asymmetry that the structure's symmetry forbids. Where it makes a site's atoms differ, the largest is given. An NQR line leaves out the hyperfine field of that order, which would split it.", "The remaining notes are on the crystal's structure and ground state.", "r²SCAN+rVV10 can choose the wrong magnetic order, or give one to a crystal that really has none."], "caution": "The crystal's structure or ground state is in some doubt; see the notes after the results.", "values": {"sites": {"Rb": {"Vzz_1e21_V_per_m2": -2.39, "asymmetry": 0.06, "isotope": "87Rb", "quadrupole_coupling_size_MHz": 7.73, "highest_NQR_line_MHz": 3.87}, "Ga": {"Vzz_1e21_V_per_m2": 4.09, "asymmetry": 0.19, "isotope": "69Ga", "quadrupole_coupling_size_MHz": 16.9, "highest_NQR_line_MHz": 8.5}, "I1": {"Vzz_1e21_V_per_m2": 64.0, "asymmetry": 0.23, "Vzz_axis": "towards a neighbouring Ga", "isotope": "127I", "quadrupole_coupling_size_MHz": 1065, "highest_NQR_line_MHz": 316}, "I2": {"Vzz_1e21_V_per_m2": -59.3, "asymmetry": 0.48, "Vzz_axis": "along b", "isotope": "127I", "quadrupole_coupling_size_MHz": 986, "highest_NQR_line_MHz": 284}, "I3": {"Vzz_1e21_V_per_m2": 62.8, "asymmetry": 0.14, "Vzz_axis": "towards a neighbouring Ga", "isotope": "127I", "quadrupole_coupling_size_MHz": 1045, "highest_NQR_line_MHz": 312}}}, "structure": {"cell": {"a": 14.343, "b": 12.134, "c": 7.015, "beta": 115.54}, "sites": [["Rb", "2a", 0, 0, 0], ["Ga", "4i", 0.2357, 0, 0.7552], ["I", "4i", 0.2751, 0, 0.4337], ["I", "4i", 0.415, 0, 0.0979], ["I", "8j", 0.1373, 0.1718, 0.7642]], "relaxed_in": "r²SCAN+rVV10", "starting_structure": "a calculated one from the Alexandria database"}, "ground_state": {"method": "r²SCAN+rVV10", "program": "our DFT code", "energy_above_hull_meV_per_atom": 105, "magnetic_order": "antiferromagnetic"}, "repeats": [{"of": "a calculation of field gradients", "report": ["Electric field gradients at I, by VASP in r²SCAN+rVV10, for the crystal at rest. Vzz is the tensor's principal value of largest size, in 10²¹ V/m², and η its asymmetry. C_Q is the size of eQVzz/h, for ¹²⁷I, which has spin 5/2 and Q = −688 mb. Every atom is held where it was in our DFT code's calculation of the field gradients.", "I1: Vzz = +62.0 towards a neighbouring Ga and η = 0.23, so ¹²⁷I has C_Q = 1032 MHz and its highest NQR line at 306 MHz.", "I2: Vzz = −57.6 along b and η = 0.48, so ¹²⁷I has C_Q = 959 MHz and its highest NQR line at 276 MHz.", "I3: Vzz = +60.8 towards a neighbouring Ga and η = 0.14, so ¹²⁷I has C_Q = 1012 MHz and its highest NQR line at 302 MHz.", "Of these sites I1 counts, since its gradient is the largest.", "Vzz at other sites: Rb −2.52, Ga +3.95.", "Spin–orbit coupling is left out, which can move the gradients at and beside I.", "In our tests in r²SCAN, gradients of over 10²¹ V/m² differed between the two codes by 2.5% in the median, and by 14% or more at one site in ten.", "The number of sites follows from the structure, which the repeat holds, so it isn't checked."]}], "notes_on_the_results": {"notes": ["By Löwdin's projections, I1's p orbital along the axis of Vzz holds 1.45 electrons, and the two across it 1.91 each on average; I2's p orbital along the axis of Vzz holds 1.95 electrons, and the two across it 1.54 each on average; I3's p orbital along the axis of Vzz holds 1.46 electrons, and the two across it 1.90 each on average. These counts move charge from anions to cations, so they compare only between sites with like neighbours, and to about 0.03 electron. In our tests such counts followed large changes of a gradient, but not always those of about 10%.", "The remaining notes are on the crystal's structure and ground state.", "The crystal's relaxation moved far from the starting structure.", "The ground state's band edges weren't searched for again with spin–orbit coupling, so its gap with that may be too wide.", "In r²SCAN+rVV10, a gap as narrow as this crystal's is often half the real one, or less."]}, "run_times": {"this_property": ["Our DFT code, r²SCAN+rVV10 single point with electric field gradients (22 atoms, 36 k-points, spin-polarised): 97 s on 16 vCPUs (Intel Xeon).", "Our DFT code, r²SCAN+rVV10 single point (22 atoms, 36 k-points, spin-polarised): 82 s on 16 vCPUs (Intel Xeon).", "Together these used 48 vCPU-minutes."]}}